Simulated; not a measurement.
{"formula": "NiPtGe2", "space_group": "Pmn2_1", "property": "optical response and colour of a metal", "method": {"name": "r²SCAN", "program": "dft", "known_error": "In our tests on 21 metals, its reflectance near 633 nm missed the measured one by 4 percentage points in the median, but by 19 to 28 in copper, TiN and AuAl₂, and in an earlier test by 38 in VN."}, "notes": ["The spectrum is that of independent particles, without local fields or spin–orbit coupling. The free electrons' damping isn't calculated, but taken as 0.1 eV. The transitions between bands are smeared by 0.1 eV, and their lifetimes, which would smooth peaks and dips, are left out.", "A reflectance is a flat surface's at normal incidence, and the colour is that of its mirror reflection in daylight. They and ε are means over polarisations. The film is free-standing and has that mean ε, and the sunlight is AM1.5G. The sphere is far smaller than the wavelength, and a value for a range is a mean over photon energy.", "The lowest plasmon is taken as the first energy at which ε₁ rises through zero with an ε₂ under 2, or under 5 if that zero is sharp. The strongest peak of energy loss can lie far higher. Over 8 eV ε₁ often grazes zero, so the plasmon can be many eV wide, and another zero could have counted. Its energy hasn't been tested against measurement."], "caution": "The crystal's structure or ground state is in some doubt; see the notes after the results.", "values": {"unscreened_plasma_energy_of_free_electrons_eV": 4.48, "least_unscreened_plasma_energy_over_polarisations_eV": 4.18, "polarisation_of_plasmon_and_onset": "along a", "lowest_plasmon_eV": 18.59, "interband_onset_eV": null, "reflectance_percent": {"450 nm": 50, "550 nm": 53, "633 nm": 54, "650 nm": 55}, "permittivity_at_633_nm": {"ε1": 3.2, "ε2": 23}, "interband_ε2": {"0.5 eV": 54, "0.75 eV": 32, "1 eV": 20, "1.25 eV": 21, "1.5 eV": 22, "2 eV": 22, "3 eV": 16, "5 eV": 11}, "colour_CIELAB": {"L*": 78, "a*": 0, "b*": 3, "C*": 3}, "sunlight_absorbed_by_an_opaque_piece_percent": 45, "daylight_through_a_10_nm_film_percent": 21, "width_of_hyperbolic_range_eV": 0.0, "absorption_of_a_small_sphere_in_water_um2_per_um3": {"400 to 700 nm": 13, "700 to 1350 nm": 5.4}, "mean_interband_ε2_from_800_to_2500_nm": 27}, "structure": {"cell": {"a": 3.615, "b": 5.519, "c": 6.006}, "sites": [["Ni", "2a", 0, 0.2511, 0], ["Pt", "2a", 0, 0.7444, 0.1159], ["Ge", "2a", 0, 0.0588, 0.3941], ["Ge", "2a", 0, 0.5695, 0.7167]], "relaxed_in": "r²SCAN", "starting_structure": "a calculated one from the Open Quantum Materials Database"}, "ground_state": {"method": "r²SCAN", "program": "dft", "energy_above_hull_meV_per_atom": 24, "magnetic_order": "none"}, "notes_on_the_results": {"notes": ["The free electrons' plasma energy is 4.48 eV (4.7 along a, 4.5 along b and 4.2 along c). The plasmon is given for light polarised along a, where the crystal conducts best. That polarisation's ε₁ first rises through zero at 1.18 eV, but with an ε₂ of 26 that is too damped to count as a plasmon. The lowest zero that is sharp, or has little loss, is the plasmon at 18.59 eV.", "For light polarised along a, the ε₂ of the transitions between bands is already over 1 at 0.3 eV, the lowest energy that is looked at, so no onset is given. A clear window, in which it stays under 1 just above the plasmon, is looked for only where the plasmon lies under 5 eV.", "At 633 nm, by axis, ε is −3.3 + 27i along a, 10 + 21i along b and 2.4 + 22i along c. Depending on the polarisation, it reflects 60% along a, 50% along b and 53% along c, a contrast of 11 points by the unrounded values.", "The absorption of a small sphere of it in water has no strong, clear peak between 0.5 and 5 eV, but rises to 48 μm² per μm³ by 5 eV. The sphere's plasmon needs ε₁ near −3.5 and a small ε₂.", "From 2.47 eV to 4.26 eV, ε₁ is negative for one polarisation and positive for another, and that is the widest of several such stretches. But to count as hyperbolic it has to be larger in size than ε₂ in both, and no such range is 0.05 eV wide. Within that stretch it comes nearest at 3.32 eV, where ε is −3.0 + 14i along a, 1.1 + 15i along b and 5.5 + 14i along c.", "The remaining notes are on the crystal's structure and ground state.", "The crystal lies 24 meV per atom above another structure of this formula, one from OQMD in space group P2_1/m."]}, "run_times": {"this_property": ["r²SCAN single point with independent-particle optics (8 atoms, 504 k-points, 252-point k-mesh for the optics, 123 bands, k·p interpolation between the k-points): 3.9 min on 4 vCPUs (Intel Xeon)."]}}